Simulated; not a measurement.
{"formula": "C20H8NiS12", "space_group": "P-1", "property": "electric field gradients and quadrupole couplings", "method": {"name": "r²SCAN+rVV10", "program": "our DFT code", "known_error": "In our tests on 74 crystals, 83 quadrupole couplings of various elements lay typically 10% from the measured ones, and within 25% four times in five, though small ones can be far off."}, "notes": ["The gradients are for atoms at rest. Vzz is the tensor's principal value of largest size. A coupling is the size of eQVzz/h, for the isotope's tabulated quadrupole moment Q (Stone, IAEA, INDC(NDS)-0833, 2021). A site's number counts its element's sites in the structure's order.", "The gradient at Ni is less sure than the known error says. In our repeats of gradients over 0.3 × 10²¹ V/m² that passed our other checks, our DFT code's and VASP's sizes differed by over a quarter at 17 of 48 sites of Ni and 12 of 44 of Ir, against 4% of all others.", "Our tests had no ²H. Where water or a CH₃, NH₃ or NH₄ group turns, a measured coupling is an average, and can be far smaller."], "caution": "Some of these results are doubtful; see the notes after them.", "values": {"sites": {"Ni": {"Vzz_1e21_V_per_m2": -14.2, "asymmetry": 0.22, "isotope": "61Ni", "quadrupole_coupling_size_MHz": 55.5, "highest_NQR_line_MHz": 28.0}, "C1": {"Vzz_1e21_V_per_m2": -1.2, "asymmetry": 0.91}, "C2": {"Vzz_1e21_V_per_m2": -1.2, "asymmetry": 0.85}, "C3": {"Vzz_1e21_V_per_m2": 2.41, "asymmetry": 0.28}, "C4": {"Vzz_1e21_V_per_m2": 2.31, "asymmetry": 0.37}, "C5": {"Vzz_1e21_V_per_m2": 2.14, "asymmetry": 0.06}, "C6": {"Vzz_1e21_V_per_m2": -2.28, "asymmetry": 0.3}, "C7": {"Vzz_1e21_V_per_m2": 2.26, "asymmetry": 0.37}, "C8": {"Vzz_1e21_V_per_m2": 2.8, "asymmetry": 0.12}, "C9": {"Vzz_1e21_V_per_m2": 2.89, "asymmetry": 0.09}, "C10": {"Vzz_1e21_V_per_m2": -2.26, "asymmetry": 0.27}, "H1": {"Vzz_1e21_V_per_m2": 2.9, "asymmetry": 0.08, "isotope": "2H", "quadrupole_coupling_size_MHz": 0.201, "highest_NQR_line_MHz": 0.154}, "H2": {"Vzz_1e21_V_per_m2": 2.93, "asymmetry": 0.08, "isotope": "2H", "quadrupole_coupling_size_MHz": 0.203, "highest_NQR_line_MHz": 0.156}, "H3": {"Vzz_1e21_V_per_m2": 2.93, "asymmetry": 0.07, "isotope": "2H", "quadrupole_coupling_size_MHz": 0.202, "highest_NQR_line_MHz": 0.156}, "H4": {"Vzz_1e21_V_per_m2": 2.95, "asymmetry": 0.07, "isotope": "2H", "quadrupole_coupling_size_MHz": 0.204, "highest_NQR_line_MHz": 0.156}, "S1": {"Vzz_1e21_V_per_m2": 19.2, "asymmetry": 0.99, "isotope": "33S", "quadrupole_coupling_size_MHz": 32.1, "highest_NQR_line_MHz": 18.5}, "S2": {"Vzz_1e21_V_per_m2": 17.1, "asymmetry": 0.04, "Vzz_axis": "at 14° to its shortest bond (to C)", "isotope": "33S", "quadrupole_coupling_size_MHz": 28.7, "highest_NQR_line_MHz": 14.4}, "S3": {"Vzz_1e21_V_per_m2": -20.7, "asymmetry": 0.93, "Vzz_axis": "at 90° to its shortest bond (to C)", "isotope": "33S", "quadrupole_coupling_size_MHz": 34.7, "highest_NQR_line_MHz": 19.7}, "S4": {"Vzz_1e21_V_per_m2": 17.1, "asymmetry": 0.02, "Vzz_axis": "at 14° to its shortest bond (to C)", "isotope": "33S", "quadrupole_coupling_size_MHz": 28.7, "highest_NQR_line_MHz": 14.4}, "S5": {"Vzz_1e21_V_per_m2": 19.4, "asymmetry": 1.0, "isotope": "33S", "quadrupole_coupling_size_MHz": 32.5, "highest_NQR_line_MHz": 18.8}, "S6": {"Vzz_1e21_V_per_m2": -20.5, "asymmetry": 0.95, "Vzz_axis": "at 90° to its shortest bond (to C)", "isotope": "33S", "quadrupole_coupling_size_MHz": 34.3, "highest_NQR_line_MHz": 19.6}}}, "structure": {"cell": {"a": 6.584, "b": 7.155, "c": 12.739, "alpha": 88.09, "beta": 94.53, "gamma": 72.43}, "sites": [["Ni", "1a", 0, 0, 0], ["C", "2i", 0.0184, 0.8643, 0.7775], ["C", "2i", 0.21, 0.9052, 0.7969], ["C", "2i", 0.2038, 0.7991, 0.6051], ["C", "2i", 0.1901, 0.5855, 0.2148], ["C", "2i", 0.2517, 0.754, 0.5051], ["C", "2i", 0.2439, 0.6467, 0.3128], ["C", "2i", 0.4175, 0.3418, 0.7437], ["C", "2i", 0.4716, 0.4033, 0.8412], ["C", "2i", 0.3335, 0.5604, 0.1383], ["C", "2i", 0.5595, 0.3179, 0.6663], ["H", "2i", 0.0382, 0.5579, 0.1977], ["H", "2i", 0.2681, 0.3095, 0.7279], ["H", "2i", 0.3617, 0.4196, 0.9016], ["H", "2i", 0.2908, 0.5128, 0.0622], ["S", "2i", -0.0341, 0.7888, 0.6528], ["S", "2i", 0.1539, 0.1117, 0.1273], ["S", "2i", 0.0769, 0.6864, 0.415], ["S", "2i", 0.2738, -0.0146, 0.9158], ["S", "2i", 0.3762, 0.8698, 0.6953], ["S", "2i", 0.5072, 0.2423, 0.541]], "relaxed_in": "r²SCAN+rVV10", "starting_structure": "a measured one from the Crystallography Open Database"}, "ground_state": {"method": "r²SCAN+rVV10", "program": "our DFT code", "energy_above_hull_meV_per_atom": 231, "magnetic_order": "none"}, "notes_on_the_results": {"notes": ["By Löwdin's projections, S3's p orbital along the axis of Vzz holds 1.73 electrons, and the two across it 1.14 each on average; S5's p orbital along the axis of Vzz holds 0.93 electrons, and the two across it 1.51 each on average; S6's p orbital along the axis of Vzz holds 1.72 electrons, and the two across it 1.14 each on average. These counts move charge from anions to cations, so they compare only between sites with like neighbours, and to about 0.03 electron. In our tests such counts followed large changes of a gradient, but not always those of about 10%.", "At Ni, C1, C2, C3, C4, C5, C6, C7, C8, C9, C10, H1, H2, H3 and H4, a coarser mesh of k-points may change the gradient by up to a quarter, or by 0.04 × 10²¹ V/m² where it is small.", "Where the asymmetry is near 1, Vzz's sign and axis say little.", "The remaining notes are on the crystal's structure and ground state.", "The crystal's relaxation moved far from the starting structure.", "The ground state's bands, in r²SCAN+rVV10, touch or overlap only slightly, and that functional can close a real gap."]}, "run_times": {"this_property": ["Our DFT code, r²SCAN+rVV10 single point with electric field gradients, 2 runs (41 atoms): 33 s (100 k-points) and 57 s (192 k-points) on 16 vCPUs (Intel Xeon).", "Our DFT code, r²SCAN+rVV10 single point (41 atoms, 168 k-points): 91 s on 16 vCPUs (Intel Xeon).", "Together these used 48 vCPU-minutes."]}}